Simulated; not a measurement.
{"formula": "ZrO2", "space_group": "P4_2/nmc", "property": "the electronic and static permittivities, Born charges and optical vibrations at Γ", "method": {"name": "the dielectric response, starting from the crystal as relaxed in r²SCAN+rVV10", "program": "our DFT code", "run_in": "r²SCAN+rVV10", "as_run": ["Our DFT code calculated the response to a field by perturbation theory in r²SCAN, and the vibrations at Γ from displacements in r²SCAN+rVV10, for the relaxed crystal."], "by_quantity": ["birefringence: r²SCAN, of the electrons alone, at long wavelengths; in size", "electronic permittivity: r²SCAN", "refractive index: r²SCAN, of the electrons alone, at long wavelengths"], "in_general": "Perturbation theory gives the electronic permittivity and, except in most magnets, the Born charges. Where it can't take the ground state's functional, another stands in. Harmonic vibrations give the ions' part. Against measurements, r²SCAN's electronic permittivity was typically 5% off (HSE06's 2%), at worst 31% high or 66% low, and the top frequency 3%. Across 120 crystals, r²SCAN's static permittivity was typically 4% off below 20, and 21% above. Our DFT code gives the electrons' response and force constants. A repeat uses VASP. Our own scripts take slopes where runs give only forces or Berry phases, impose symmetry and sum rules, find the modes, and apply Gonze and Lee's formulas."}, "notes": ["Our DFT code calculated the response to a field by perturbation theory in r²SCAN, and the vibrations at Γ from displacements in r²SCAN+rVV10, for the relaxed crystal."], "values": {"electronic_permittivity": "5.09 (in r²SCAN)", "static_permittivity": 48.2, "refractive_index": "2.256 (in r²SCAN)", "birefringence": "0.123 (in r²SCAN)", "lowest_optical_vibration_at_Γ_in_cm⁻¹": 115, "highest_vibration_at_Γ_without_the_longitudinal_shift_in_cm⁻¹": 655, "highest_vibration_at_Γ_with_the_longitudinal_shift_in_cm⁻¹": 746}, "structure": {"origin_choice": 2, "cell": {"a": 3.594, "c": 5.202}, "sites": [["Zr", "2a", 0.75, 0.25, 0.75], ["O", "4d", 0.25, 0.25, 0.0506]], "relaxed_in": "r²SCAN+rVV10", "starting_structure": "a calculated one from the Materials Project"}, "notes_on_the_results": {"notes": ["Electronic permittivity ε∞, with the ions held: 5.27 in the plane of a and b and 4.72 along c, with a mean of 5.09. Well below the gap and above the vibrations, the mean gives a refractive index of 2.256, and the birefringence is 0.123, with the lower index for a field along c.", "Born charges in e, as means over directions: Zr +5.45, O −2.73 (principal values −3.63, −2.46 and −2.09).", "Static permittivity, with the ions free and the cell held: 63.3 in the plane of a and b and 18.1 along c, with a mean of 48.2. Of the 43.2 that the ions add to the mean, 33.7 comes from the vibration at 115 cm⁻¹ (kinetic energy 86% O and 14% Zr), 4.99 from that at 442 cm⁻¹ (88% O and 12% Zr) and 4.46 from that at 335 cm⁻¹ (74% O and 26% Zr). The polar vibrations' mean frequency, weighted by what each adds and taken over inverse squares, is 128 cm⁻¹.", "Optical vibrations at Γ, without the longitudinal shift, in cm⁻¹: 115* (×2), 140 (×2), 294, 309, 335*, 442* (×2), 449 (×2), 602, 649 (×2), 655. Those marked * are infrared-active. The lowest one's kinetic energy is 86% O and 14% Zr, and the highest one's 100% O. With the field that a long polar wave brings, the highest frequency in any direction is 746 cm⁻¹, and that vibration's kinetic energy is 78% O and 22% Zr."]}, "run_times": {"this_calculation": ["Our DFT code, r²SCAN+rVV10 finite-difference Γ-point phonons with their ground state (6 atoms, 150 k-points): 45 s on 4 vCPUs (AMD EPYC).", "Our DFT code, r²SCAN DFPT permittivity and Born charges with their ground state (6 atoms, 150 k-points, 600-point k-mesh for the field's response in a reduced basis): 37 s on 4 vCPUs (AMD EPYC).", "Together these used 5.5 vCPU-minutes."]}}